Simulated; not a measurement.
{"formula": "VPt3", "space_group": "I4/mmm", "property": "relaxed structure and ground state", "method": {"name": "revPBE+D3", "program": "dft", "in_general": "The crystal is relaxed with density functional theory in a plane-wave PAW code, using revPBE+D3, with spin. That is revPBE, a GGA functional, with the D3(BJ) correction for dispersion forces. DFT starts from a learned potential's guess (PET-MAD or PET-OMat) where that lies near the starting structure, and from the starting structure too where the guess goes far. A few collinear magnetic orders are tried wherever a moment survives, and the relaxation keeps the starting symmetry unless such an order lowers it. All this is at 0 K, for perfectly ordered crystals, without zero-point energy, spin–orbit coupling or a Hubbard U."}, "structure": {"cell": {"a": 3.826, "c": 7.783}, "sites": [["V", "2a", 0, 0, 0], ["Pt", "2b", 0, 0, 0.5], ["Pt", "4d", 0, 0.5, 0.25]], "relaxed_in": "revPBE+D3", "starting_structure": "a measured one from the Crystallography Open Database", "before_relaxation": {"space_group": "I4/mmm", "cell": {"a": 3.861, "c": 7.824}, "sites": [["V", "2a", 0, 0, 0], ["Pt", "2b", 0, 0, 0.5], ["Pt", "4d", 0, 0.5, 0.25]]}}, "values": {"volume_Å3_per_atom": 14.24, "density_g_per_cm3": 18.54, "formation_energy_eV_per_atom": -0.466, "band_gap_eV": 0.0, "magnetic_order": "antiferromagnetic", "net_spin_moment_μB_per_formula_unit": 0.0, "largest_atomic_spin_moment_μB": 0.75}, "measured": ["Measured at an unlisted temperature: a = 3.861 Å and c = 7.824 Å (Dwight et al., Acta Crystallographica 14, 75, 1961; COD 2311011). The relaxed volume is 2.3% smaller."], "notes_on_the_results": {"notes": ["Relaxed VPt₃: space group I4/mmm, 4 atoms in the primitive cell, 14.24 Å³ per atom, 18.54 g/cm³", "Neighbours: V has 12 Pt (4 at 2.71 and 8 at 2.73 Å) [cuboctahedron]. Pt1 has 4 V at 2.71 Å and 8 Pt at 2.73 Å [cuboctahedron]. Pt2 has 8 Pt (4 at 2.71 and 4 at 2.73 Å) and 4 V at 2.73 Å [cuboctahedron]. The shortest V–V distance is 3.83 Å.", "Formation energy: −0.466 eV per atom, from bcc V (space group Im-3m) and fcc Pt (space group Fm-3m).", "Magnetism: antiferromagnetic, with no net moment. Spins are opposed in all of the V–V pairs at 3.83 Å and in half at 4.74 Å. The spins form alternating (110) layers, 2.7 Å apart. The moments within atomic spheres, whose radii are about 0.4 of each atom's shortest bond and so grow with it, are V ±0.75, Pt1 ±0.04 μB.", "This is the lowest state found from five collinear starts. On the structure relaxed from parallel spins, rougher runs with fewer k-points give the states these energies in meV per V, by the share of V–V pairs that are opposed: this order (all at 3.83 Å and half at 4.74 Å), −7.6; none at 3.83 Å and all at 4.74 Å (0.6 μB on V), −3.8; parallel (0.6 μB on V), 0; no moments, +8.3. With each relaxed and with the full k-points, this state lies 8.1 meV per V below parallel spins.", "Band gap (revPBE+D3): none, so it is a metal. The density of states at the Fermi level, averaged over about 0.1 eV, is 0.82 per eV per atom."]}, "run_times": {"this_calculation": ["The learned potential PET-OMat, first guess at the structure, which DFT may not use (4 atoms): 9 s on 4 vCPUs (Intel Xeon).", "revPBE+D3 single point, 5 runs: from 4 s (4 atoms, 147 k-points, spin-polarised) to 14 s (8 atoms, 300 k-points, spin-polarised, light settings) on 4 vCPUs, summing to 40 s.", "revPBE+D3 single point (8 atoms, 1,728 k-points, spin-polarised): 17 s on 16 vCPUs (AMD EPYC).", "revPBE+D3 relaxation (4 atoms, 600 k-points, spin-polarised, 5 steps): 16 s on 4 vCPUs (Intel Xeon).", "revPBE+D3 relaxation, 2 runs (spin-polarised, 4 steps): 24 s (4 atoms, 3,456 k-points) and 85 s (8 atoms, 1,728 k-points) on 16 vCPUs (Intel Xeon).", "revPBE+D3 single point (8 atoms, 300 k-points, spin-polarised, light settings): 28 s on 4 vCPUs (Intel Xeon).", "revPBE+D3 single point with band energies (8 atoms, 1,728 k-points, bands at 298 k-points, spin-polarised): 19 s on 16 vCPUs (AMD EPYC).", "s-dftd3, D3 dispersion energies at several volumes (4 atoms): 1 s on 4 vCPUs (Intel Xeon).", "Together these used 45 vCPU-minutes."]}}